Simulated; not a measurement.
{"formula": "NiPt3", "space_group": "P-6m2", "property": "magnetic moments under pressure", "method": {"name": "r²SCAN, from cells of slightly less and more volume with the shape and atoms relaxed, at 0 K", "program": "dft", "known_error": "In our tests of r²SCAN on three strongly magnetic metals, the net moment's fall with pressure was within 12% of the measured one in two of them, but three times too small in YFe₂, and in 29 crystals whose d ln m/d ln V was 1 or more, another meta-GGA found no magnetic order in half, and typically differed by a factor of two in the rest."}, "notes": ["The values leave out spin–orbit coupling.", "The remaining notes are on the crystal's structure and ground state.", "r²SCAN can give a metal moments that are too large, or that the real one lacks, and can choose the wrong order."], "structure": {"cell": {"a": 2.74, "c": 8.896}, "sites": [["Ni", "1a", 0, 0, 0], ["Pt", "1b", 0, 0, 0.5], ["Pt", "2h", "1/3", "2/3", 0.2298]], "relaxed_in": "r²SCAN", "starting_structure": "a calculated one from the Alexandria database"}, "values": {"hydrostatic_bulk_modulus_GPa": 240}, "ground_state": {"method": "r²SCAN", "program": "dft", "energy_above_hull_meV_per_atom": 93, "magnetic_order": "ferromagnetic"}, "notes_on_the_results": {"notes": ["With 2% less and more volume (steps of 0.02 in ln V), and the shape and atoms relaxed, in the same magnetic order, the pressure changes by +5.07 and −4.55 GPa, which is a bulk modulus of 240 GPa. Each 1% of volume changes a by 0.30% and c by 0.40%.", "The integral of the spin density's size, which is 0.55 μB per atom, changes by −1.62% when squeezed and by +1.41% when stretched, so d ln m/d ln V is 0.76. The net moment changes by −0.031 and +0.026 μB per formula unit.", "The remaining notes are on the crystal's structure and ground state.", "Another structure of this formula, one built by analogy with a form of CoPt₃, in space group R-3m, lies 89 meV per atom below the crystal."]}, "run_times": {"this_property": ["r²SCAN relaxation in a fixed cell, 5 runs (4 atoms, 4,608 k-points, spin-polarised): from 69 s (1 step) to 2.1 min (3 steps) on 16 vCPUs (Intel Xeon), summing to 8.5 min."]}}